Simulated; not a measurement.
{"formula": "Pd2Pt9Au", "space_group": "P4/mmm", "property": "orbital make-up of the electronic states", "method": {"name": "r²SCAN, with Löwdin's projections of the states", "program": "our DFT code", "known_error": "In our tests on 61 crystals, our DFT code and VASP agreed within 0.05 eV on a centre and 1 point on a share nine times in ten, but another choice of orbitals often changes a share by 10 to 60% of itself, and typically moves a centre by 0.1 eV, or by 0.3 for an early metal's d and 0.7 for a metal's p."}, "notes": ["Our DFT code projects the states on free atoms' orbitals, made orthogonal by Löwdin's method, and our own script averages over energy, so counts and shares are approximate.", "A shell's centre is the mean energy of the middle 80% of its filled states, over all its element's atoms, and its marks are the means around their 10% and 90% points. Its count includes its share of the bonds, so a formally empty shell has one too.", "Energies are from the Fermi level, and states are counted down to −12 eV. A shell may have gaps between its marks, so its centre is a mean and needn't be a level. Weight in a distant band can pull a mark far out, and the centre too.", "Densities of states are of both spins, and are converged to about 5%, except beside narrow peaks and in dips. Those at the Fermi level are averaged over about 0.1 eV, so beside a steep edge they take in its tail.", "The rest of the states lies in shells that aren't named, such as most elements' outer s, or in no orbital, as between the atoms. Most metals' empty p shells aren't projected on, so their neighbours' counts and shares take in part of that weight.", "These states are calculated without spin–orbit coupling, which would split Au 5d and Pt 5d."], "caution": "The crystal's structure or ground state is in some doubt; see the notes after the results.", "values": {"filled_shells": {"Pd 4d": {"electrons_per_atom": 9.2, "centre_eV": -2.83, "lower_mark_eV": -5.5, "upper_mark_eV": -0.5}, "Pt 5d": {"electrons_per_atom": 8.9, "centre_eV": -3.2, "lower_mark_eV": -5.9, "upper_mark_eV": -0.6}, "Au 5d": {"electrons_per_atom": 9.7, "centre_eV": -4.38, "lower_mark_eV": -6.4, "upper_mark_eV": -1.3}}, "states_at_the_fermi_level_per_eV_per_atom": 1.55, "mean_states_per_eV_per_atom_in_ranges_from_the_fermi_level": {"−1.5 to 0 eV": 1.4, "−0.3 to 0 eV": 1.69, "0 to 0.3 eV": 1.17, "0 to 1.5 eV": 0.52}, "shares_at_the_fermi_level_percent": {"Pt 5d": 75, "Pd 4d": 19, "Au 5d": 2, "the rest": 5}, "states_at_the_fermi_level_per_eV_per_atom_of_its_element": {"Pd 4d": 1.74, "Pt 5d": 1.54, "Au 5d": 0.39}}, "structure": {"cell": {"a": 3.948, "c": 11.838}, "sites": [["Pd", "2g", 0, 0, 0.3355], ["Pt", "1c", 0.5, 0.5, 0], ["Pt", "2e", 0, 0.5, 0.5], ["Pt", "2h", 0.5, 0.5, 0.3352], ["Pt", "4i", 0, 0.5, 0.1705], ["Au", "1a", 0, 0, 0]], "relaxed_in": "r²SCAN", "starting_structure": "a calculated one from the Alexandria database"}, "ground_state": {"method": "r²SCAN", "program": "our DFT code", "energy_above_hull_meV_per_atom": 30, "magnetic_order": "ferromagnetic", "kind_of_order_is_decided_in_this_method": false}, "notes_on_the_results": {"notes": ["Within 1.5 eV of the Fermi level the density of states, per eV and atom and averaged over about 0.1 eV, is highest (1.76) at −0.25 eV. Within 1.5 eV of the Fermi level it is lowest (0.27) at +1.25 eV.", "The remaining notes are on the crystal's structure and ground state.", "The magnetic order is undecided, since the lowest states are too close to rank with confidence. DFT often gives a metal weak moments that the real one lacks, so this one's may not be real.", "The moments vanish in a run with spin–orbit coupling, so the magnetic order that is given may exist only without it."]}, "run_times": {"this_property": ["Our DFT code, r²SCAN single point with density of states, 2 runs (12 atoms, 1,734-point k-mesh for the density of states, spin-polarised): 80 s (243 k-points) and 3.1 min (980 k-points) on 16 vCPUs (Intel Xeon)."]}}